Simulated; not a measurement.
{"series": "Ions by the loss of Br from TiBrₙ, in the gas", "what_changes": "the number of Br ligands, n", "about": "These values are gathered from the members' own records, and the series may have further members that aren't given here. A pair of members is compared in the methods that have both. The methods disagree on it if two put it in opposite orders, each by more than any stated margin, and it's otherwise too close to tell if one is within that margin. Signs are counted likewise. A percentage is null where the mean size is within the margin. Agreement between methods doesn't show that they're right.", "quantities": [{"quantity": "the threshold at 0 K of dissociative attachment, with the electron on what is lost, in eV", "methods_and_checks": ["A threshold is the least energy that an electron has to bring for the parts at rest, with no barrier or resonance calculated, and a negative one means that the step gives out energy. Single points in PySCF, in a triple-zeta basis with diffuse functions (quadruple zeta for CCSD(T)), on ωB97X-D3(BJ) structures, with a shared spin–orbit shift and, unless the value is vertical, zero-point energy. A member may never have been made. Each ion has the lowest form that any start reached. Other isomers weren't searched for, and may lie lower. Thresholds of attachment aren't checked against measurements."], "members": [{"member": "e⁻ + TiBr → Ti + Br⁻", "note": "The methods disagree on the spin of Ti: the quintet is lower in r²SCAN-D4, by up to 0.37 eV. The relaxed Ti is taken as the triplet in every method.", "ωB97M-V": 0.38, "PBE0-D3(BJ)": 0.82, "r²SCAN-D4": 1.21, "B2GP-PLYP-D3(BJ)": 0.42, "CCSD(T)": 0.31}, {"member": "e⁻ + TiBr2 → TiBr + Br⁻", "ωB97M-V": 1.06, "PBE0-D3(BJ)": 1.05, "r²SCAN-D4": 1.04, "B2GP-PLYP-D3(BJ)": 1.2, "CCSD(T)": 1.24}, {"member": "e⁻ + TiBr3 → TiBr2 + Br⁻", "ωB97M-V": 0.32, "PBE0-D3(BJ)": 0.5, "r²SCAN-D4": 0.68, "B2GP-PLYP-D3(BJ)": 0.58, "CCSD(T)": 0.56}, {"member": "e⁻ + TiBr4 → TiBr3 + Br⁻", "note": "ωB97M-V is 0.48 eV from CCSD(T) for this value, so the main value is unsure. CCSD(T) is unsure, since its triples move it by 0.75 eV for this value.", "ωB97M-V": -0.39, "PBE0-D3(BJ)": -0.11, "r²SCAN-D4": 0.19, "B2GP-PLYP-D3(BJ)": 0.31, "CCSD(T)": 0.09}], "agreement": {"margin": 0.05, "all methods": {"on_each_member's_sign": {"agree": 3, "disagree": 1}, "on_each_pair's_order": {"agree": 4, "disagree": 2}}, "PBE0-D3(BJ) against ωB97M-V": {"on_each_member's_sign": {"agree": 4, "disagree": 0}, "on_each_pair's_order": {"agree": 6, "disagree": 0}, "mean_difference": 0.222, "mean_absolute_difference_as_percent_of_the_mean_size": 42.3, "mean_absolute_difference_in_changes_between_members_as_percent_of_their_mean_size": 32.9}, "r²SCAN-D4 against ωB97M-V": {"on_each_member's_sign": {"agree": 3, "disagree": 1}, "on_each_pair's_order": {"agree": 5, "disagree": 1}, "mean_difference": 0.438, "mean_absolute_difference_as_percent_of_the_mean_size": 83.3, "mean_absolute_difference_in_changes_between_members_as_percent_of_their_mean_size": 62.8}, "B2GP-PLYP-D3(BJ) against ωB97M-V": {"on_each_member's_sign": {"agree": 3, "disagree": 1}, "on_each_pair's_order": {"agree": 5, "disagree": 1}, "mean_difference": 0.285, "mean_absolute_difference_as_percent_of_the_mean_size": 53.0, "mean_absolute_difference_in_changes_between_members_as_percent_of_their_mean_size": 47.6}, "CCSD(T) against ωB97M-V": {"on_each_member's_sign": {"agree": 3, "disagree": 1}, "on_each_pair's_order": {"agree": 5, "disagree": 1}, "mean_difference": 0.207, "mean_absolute_difference_as_percent_of_the_mean_size": 45.1, "mean_absolute_difference_in_changes_between_members_as_percent_of_their_mean_size": 38.8}}}, {"quantity": "the threshold at 0 K of dissociative ionisation, in eV", "methods_and_checks": ["A threshold is the least energy that an electron has to bring for the parts at rest, with no barrier or resonance calculated, and a negative one means that the step gives out energy. Single points in PySCF, in a triple-zeta basis with diffuse functions (quadruple zeta for CCSD(T)), on ωB97X-D3(BJ) structures, with a shared spin–orbit shift and, unless the value is vertical, zero-point energy. A member may never have been made. Each ion has the lowest form that any start reached. Other isomers weren't searched for, and may lie lower. The check that follows covers only the members that are marked as within it. On 16 measured thresholds of dissociative ionisation (of halomethanes, three hydrides and three carbonyls), ωB97M-V is off by a mean of 0.25 eV (2.1%), which passes the limit of 3% that was set beforehand, as do its trends."], "members": [{"member": "e⁻ + TiBr → Ti⁺ + Br + 2 e⁻", "note": "ωB97M-V is 0.44 eV from CCSD(T) for this value, so the main value is unsure. The spin–orbit shift, which is only rough for a transition metal's ions, is 0.15 eV for this value.", "ωB97M-V": 10.21, "PBE0-D3(BJ)": 10.49, "r²SCAN-D4": 10.65, "B2GP-PLYP-D3(BJ)": 10.47, "CCSD(T)": 10.65}, {"member": "e⁻ + TiBr2 → TiBr⁺ + Br + 2 e⁻", "note": "In r²SCAN-D4, TiBr⁺ slid away from the electronic state that it started in.", "ωB97M-V": 11.19, "PBE0-D3(BJ)": 11.34, "r²SCAN-D4": 11.4, "B2GP-PLYP-D3(BJ)": 11.37, "CCSD(T)": 11.48}, {"member": "e⁻ + TiBr3 → TiBr2⁺ + Br + 2 e⁻", "ωB97M-V": 11.66, "PBE0-D3(BJ)": 11.73, "r²SCAN-D4": 11.82, "B2GP-PLYP-D3(BJ)": 11.78, "CCSD(T)": 11.82}, {"member": "e⁻ + TiBr4 → TiBr3⁺ + Br + 2 e⁻", "ωB97M-V": 11.78, "PBE0-D3(BJ)": 11.84, "r²SCAN-D4": 11.9, "B2GP-PLYP-D3(BJ)": 11.84, "CCSD(T)": 11.85}], "agreement": {"margin": 0.05, "all methods": {"on_each_member's_sign": {"agree": 4, "disagree": 0}, "on_each_pair's_order": {"agree": 5, "disagree": 0, "too_close_to_tell": 1}}, "PBE0-D3(BJ) against ωB97M-V": {"on_each_member's_sign": {"agree": 4, "disagree": 0}, "on_each_pair's_order": {"agree": 6, "disagree": 0}, "mean_difference": 0.14, "mean_absolute_difference_as_percent_of_the_mean_size": 1.2, "mean_absolute_difference_in_changes_between_members_as_percent_of_their_mean_size": 14.3}, "r²SCAN-D4 against ωB97M-V": {"on_each_member's_sign": {"agree": 4, "disagree": 0}, "on_each_pair's_order": {"agree": 6, "disagree": 0}, "mean_difference": 0.233, "mean_absolute_difference_as_percent_of_the_mean_size": 2.1, "mean_absolute_difference_in_changes_between_members_as_percent_of_their_mean_size": 19.5}, "B2GP-PLYP-D3(BJ) against ωB97M-V": {"on_each_member's_sign": {"agree": 4, "disagree": 0}, "on_each_pair's_order": {"agree": 6, "disagree": 0}, "mean_difference": 0.155, "mean_absolute_difference_as_percent_of_the_mean_size": 1.4, "mean_absolute_difference_in_changes_between_members_as_percent_of_their_mean_size": 12.7}, "CCSD(T) against ωB97M-V": {"on_each_member's_sign": {"agree": 4, "disagree": 0}, "on_each_pair's_order": {"agree": 5, "disagree": 0, "too_close_to_tell": 1}, "mean_difference": 0.24, "mean_absolute_difference_as_percent_of_the_mean_size": 2.1, "mean_absolute_difference_in_changes_between_members_as_percent_of_their_mean_size": 23.9}}}, {"quantity": "the threshold at 0 K of dissociative attachment, with the electron on what remains, in eV", "methods_and_checks": ["A threshold is the least energy that an electron has to bring for the parts at rest, with no barrier or resonance calculated, and a negative one means that the step gives out energy. Single points in PySCF, in a triple-zeta basis with diffuse functions (quadruple zeta for CCSD(T)), on ωB97X-D3(BJ) structures, with a shared spin–orbit shift and, unless the value is vertical, zero-point energy. A member may never have been made. Each ion has the lowest form that any start reached. Other isomers weren't searched for, and may lie lower. Thresholds of attachment aren't checked against measurements."], "members": [{"member": "e⁻ + TiBr → Ti⁻ + Br", "note": "The spin–orbit shift, which is only rough for a transition metal's ions, is 0.15 eV for this value.", "ωB97M-V": 3.55, "PBE0-D3(BJ)": 3.69, "r²SCAN-D4": 3.7, "B2GP-PLYP-D3(BJ)": 3.77, "CCSD(T)": 3.67}, {"member": "e⁻ + TiBr2 → TiBr⁻ + Br", "ωB97M-V": 3.07, "PBE0-D3(BJ)": 3.28, "r²SCAN-D4": 3.43, "B2GP-PLYP-D3(BJ)": 3.24, "CCSD(T)": 3.14}, {"member": "e⁻ + TiBr3 → TiBr2⁻ + Br", "note": "The methods disagree on the spin of TiBr2⁻: in CCSD(T) the doublet, at the neutral's structure, is 0.09 eV below the relaxed quartet that is given, in electronic energy. The methods disagree on the spin of TiBr2⁻: the doublet is lower in ωB97M-V, by up to 0.08 eV. The relaxed TiBr2⁻ is taken as the quartet in every method. ωB97M-V is 0.37 eV from CCSD(T) for this value, so the main value is unsure.", "ωB97M-V": 2.14, "PBE0-D3(BJ)": 2.27, "r²SCAN-D4": 2.48, "B2GP-PLYP-D3(BJ)": 2.46, "CCSD(T)": 2.51}, {"member": "e⁻ + TiBr4 → TiBr3⁻ + Br", "note": "ωB97M-V is 0.76 eV from CCSD(T) for this value, so the main value is unsure. CCSD(T) is unsure, since its triples move it by 1.19 eV for this value.", "ωB97M-V": 0.39, "PBE0-D3(BJ)": 0.9, "r²SCAN-D4": 1.49, "B2GP-PLYP-D3(BJ)": 1.36, "CCSD(T)": 1.15}], "agreement": {"margin": 0.05, "all methods": {"on_each_member's_sign": {"agree": 4, "disagree": 0}, "on_each_pair's_order": {"agree": 6, "disagree": 0}}, "PBE0-D3(BJ) against ωB97M-V": {"on_each_member's_sign": {"agree": 4, "disagree": 0}, "on_each_pair's_order": {"agree": 6, "disagree": 0}, "mean_difference": 0.247, "mean_absolute_difference_as_percent_of_the_mean_size": 10.8, "mean_absolute_difference_in_changes_between_members_as_percent_of_their_mean_size": 11.6}, "r²SCAN-D4 against ωB97M-V": {"on_each_member's_sign": {"agree": 4, "disagree": 0}, "on_each_pair's_order": {"agree": 6, "disagree": 0}, "mean_difference": 0.488, "mean_absolute_difference_as_percent_of_the_mean_size": 21.3, "mean_absolute_difference_in_changes_between_members_as_percent_of_their_mean_size": 27.6}, "B2GP-PLYP-D3(BJ) against ωB97M-V": {"on_each_member's_sign": {"agree": 4, "disagree": 0}, "on_each_pair's_order": {"agree": 6, "disagree": 0}, "mean_difference": 0.42, "mean_absolute_difference_as_percent_of_the_mean_size": 18.4, "mean_absolute_difference_in_changes_between_members_as_percent_of_their_mean_size": 24.0}, "CCSD(T) against ωB97M-V": {"on_each_member's_sign": {"agree": 4, "disagree": 0}, "on_each_pair's_order": {"agree": 6, "disagree": 0}, "mean_difference": 0.33, "mean_absolute_difference_as_percent_of_the_mean_size": 14.4, "mean_absolute_difference_in_changes_between_members_as_percent_of_their_mean_size": 22.3}}}]}